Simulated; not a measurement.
{"formula": "Nd3RuO7", "space_group": "Amm2", "property": "band gap and magnetic moments under pressure", "method": {"name": "r²SCAN, from cells of slightly less and more volume with the shape and atoms relaxed, at 0 K", "program": "our DFT code", "known_error": "In our tests of r²SCAN on nine mostly stiff crystals without moments, the gap's dE/d ln V was on average 1.0 eV from the measured one and its dE/dP 7 meV per GPa, though a soft crystal's error per GPa can be many times that, and those tests say nothing of a magnet's slopes; none of those tests used our PAW files with 4f in the core."}, "notes": ["The remaining notes are on the crystal's structure and ground state.", "Nd is calculated as trivalent, with its 4f electrons held in the core, so their moment and levels are left out. Its PAW file is pslibrary's, regenerated with an added f projector that was set by agreement with VASP.", "r²SCAN can choose the wrong magnetic order, or give one to a crystal that really has none."], "caution": "Some of these results are doubtful; see the notes after them.", "structure": {"cell": {"a": 7.514, "b": 10.922, "c": 7.504}, "sites": [["Nd", "4c", 0.2475, 0, 0], ["Nd", "4d", 0, 0.2184, 0.3386], ["Nd", "4e", 0.5, 0.2252, 0.7234], ["Ru", "4c", 0.2515, 0, 0.5347], ["O", "2a", 0, 0, 0.4583], ["O", "2b", 0.5, 0, 0.6216], ["O", "4d", 0, 0.1331, 0.0582], ["O", "4e", 0.5, 0.1308, 0.0027], ["O", "8f", 0.2111, 0.1248, 0.7229], ["O", "8f", 0.2934, 0.127, 0.3628]], "relaxed_in": "r²SCAN", "starting_structure": "a calculated one from the Materials Project"}, "values": {"gap_slope_with_pressure_meV_per_GPa": null, "gap_slope_with_log_volume_eV": null, "least_direct_gap_slope_with_log_volume_eV": null, "log_moment_slope_with_log_volume": 0.05, "hydrostatic_bulk_modulus_GPa": 97.9}, "ground_state": {"method": "r²SCAN", "program": "our DFT code", "energy_above_hull_meV_per_atom": 0, "band_gap_eV": 1.25, "magnetic_order_without_4f_moments": "antiferromagnetic"}, "notes_on_the_results": {"notes": ["With 2% less and more volume (steps of 0.02 in ln V), and the shape and atoms relaxed, in the same magnetic order, the pressure changes by +1.93 and −1.99 GPa, which is a bulk modulus of 97.9 GPa. Each 1% of volume changes a by 0.18%, b by −0.05% and c by 0.87%.", "The r²SCAN gap changes by +18 meV when squeezed and by −6 meV when stretched. Those make no single slope. The squeezed side alone gives a dE/d ln V of −0.89 eV and the stretched side −0.29, and neither counts as a result.", "The least direct gap changes by +20 meV when squeezed and by −9 meV when stretched. Those make no single slope. The squeezed side alone gives a dE/d ln V of −1.01 eV and the stretched side −0.47, and neither counts as a result.", "The integral of the spin density's size, which is 0.27 μB per atom, changes by −0.08% when squeezed and by +0.11% when stretched, so d ln m/d ln V is 0.05.", "The remaining notes are on the crystal's structure and ground state.", "The crystal's relaxation began in space group Cmcm with 22 atoms in the primitive cell, and didn't keep that symmetry.", "The pattern of the opposed spins is in doubt, since the order that was lowest in rougher runs seems to lack a change of structure by which the ground state gained.", "Without a U, the gap in r²SCAN of a compound with moments on an open d shell can be several times too narrow.", "The ground state leaves out spin–orbit coupling, which is strong on Ru, and can change or remove the moments, and with them the order and any gap."]}, "run_times": {"this_property": ["Our DFT code, r²SCAN relaxation in a fixed cell, 9 runs (44 atoms, 75 k-points, spin-polarised): from 3.3 min (3 steps) to 5.0 min (6 steps) on 16 vCPUs (AMD EPYC), summing to 40 min.", "Our DFT code, r²SCAN single point with band energies, 3 runs (44 atoms, 75 k-points, bands at 41 k-points, spin-polarised): 2.0 to 2.1 min each on 16 vCPUs (AMD EPYC), summing to 6.1 min.", "Together these used 12 vCPU-hours."]}}